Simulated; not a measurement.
{"formula": "BaAg2O2", "space_group": "I4_1/amd", "property": "point defect", "of": {"defect": "interstitial Ag"}, "method": {"name": "r²SCAN supercell at one k-point, searched from several starting structures in PBEsol, corrected for its size, and set against HSE06's band edges", "program": "VASP 6.6.1, with our DFT code for the band edges and the permittivity, and pydefect 0.10.1 for the correction"}, "notes": ["Charges from +3 to −3 were calculated, in a supercell of 50 atoms whose images lie 10.7 Å apart. There, at one mean-value k-point, away from Γ, VASP relaxed 18 defect structures with PBEsol, and then, with r²SCAN, the best at each charge that the defect held. A relaxation stops, often at its first step in the second functional, once it is predicted to gain under 4 meV more in the first or 8 meV in the second, and that gain is counted. One that runs out of steps may have up to 50 meV left. The size correction (after Kumagai and Oba) uses a static permittivity of 10.4 to 19.9 by axis.", "Each charge's spin was chosen at a k-point that splits degenerate levels, and in PBEsol unless another came close there, so a higher one may be the true one. Only its likeliest places were calculated, so a lower one may have been missed. Only the nearest neighbours are listed, so longer bonds may be left out.", "The remaining notes are on the crystal's structure and ground state.", "r²SCAN puts Cu's and Ag's filled d levels too high, so such a compound's gap is typically 0.8 to 1.5 eV too narrow, and can close."], "caution": "Some of these results are doubtful; see the notes after them.", "values": {"stable_charges": null, "transition_levels": null, "formation_energy_with_fermi_level_at_valence_band_top_eV": null, "formation_energy_with_fermi_level_in_mid_gap_eV": null}, "structure": {"origin_choice": 2, "cell": {"a": 5.856, "c": 10.813}, "sites": [["Ag", "8c", 0, 0, 0], ["Ba", "4b", 0, 0.25, 0.375], ["O", "8e", 0, 0.25, 0.1363]], "relaxed_in": "r²SCAN", "starting_structure": "a calculated one from the Materials Project"}, "ground_state": {"method": "r²SCAN", "program": "our DFT code", "energy_above_hull_meV_per_atom": 17, "magnetic_order": "none"}, "notes_on_the_results": {"notes": ["The band edges are HSE06's, by our DFT code, 3.1 eV apart. Aligned by the mean electrostatic potential, HSE06's valence-band top lies 0.65 eV below r²SCAN's, and its conduction-band bottom 0.27 eV above r²SCAN's, whose gap is 2.13 eV with the supercell's settings. Unless it is said below, a deep level stays put while those edges move, so its depth changes by that edge's shift.", "The defect's levels aren't settled, since at a charge of −3 the whole cell rearranged.", "The study goes on without counting those runs of the defect, so none of the numbers below is settled. As the Fermi level rises through the gap, the defect's charge goes from +1 to −1, then −2, then −3. (+1/−1) isn't settled: at a charge of 0, the search for a trapped electron found only one that has at most a quarter of its orbital on any one atom, and whose depth this method can't give. Such a carrier can still be a small polaron that one atom shares with its neighbours. By r²SCAN or r²SCAN+rVV10, with the self-interaction taken out, most that we examined had over two thirds of their orbital on seven atoms. Whatever that state's energy, the charges +1 and −1 cross 2.62 eV above the valence-band top and 0.44 eV below the conduction-band bottom, so the donor level is at least that deep. The charge of −1 may not be stable at all, since the state at a charge of 0 may lie lower. (−1/−2) lies 2.68 eV above the valence-band top and 0.38 eV below the conduction-band bottom. (−2/−3) lies 2.87 eV above the valence-band top and 0.19 eV below the conduction-band bottom.", "At a charge of +1, it has 2 O at 2.28 to 2.35 Å and 4 Ag at 2.67 to 2.70 Å, and 2 Ag atoms have moved 0.9 to 1.0 Å away from it. At a charge of −1, it has 4 Ag at 2.71 to 2.73 Å, 6 O at 2.89 to 3.19 Å and 1 Ba at 3.79 Å, and 4 Ag atoms have moved 0.7 to 0.8 Å away from it. At a charge of −2, with one unpaired electron, it has 4 Ag at 2.60 to 2.76 Å, 4 O at 2.98 to 3.14 Å and 2 Ba at 3.56 to 3.64 Å, and one Ag atom has moved 1.0 Å away from it. At a charge of −3, it has 4 Ag at 2.63 to 2.77 Å, 3 O at 3.06 to 3.15 Å and 2 Ba at 3.52 to 3.57 Å, and 2 Ag atoms have moved 0.8 to 1.0 Å away from it.", "Formation energy, not settled: 1.51 eV with the Fermi level in mid-gap (−0.02 eV at the valence-band top and 1.59 eV at the conduction-band bottom), with a chemical potential, counted from the element at 0 K, of 0.00 eV for Ag, in equilibrium with elemental Ag, solid BaAgO₂ from the Materials Project and solid Ba₂AgO₃ (structure by analogy). By these energies the crystal can't form from O₂ at 1000 K and 1 bar (−1.10 eV for O), so, of the growths that its competing phases allow, the one that needs the least of that gas is taken, whether or not it is the best. Where the energy is below zero, the defect would form until it had moved the Fermi level. These energies put the crystal 17 meV per atom above its competing phases of other formulas, which is within the functional's error, so it is taken as level with them, which narrows the chemical potentials' range or fixes them.", "At a charge of −2 the defect can capture a hole from the valence-band top, which frees 2.68 eV. Its luminescence isn't settled, since its levels aren't, so these numbers are only for information. The atoms then move, by 9.1 amu^½ Å in mass-weighted distance, and give 0.20 eV to phonons, so the emission peaks at 2.48 eV. Of that relaxation, 0.14 eV is the correction for the cell's size, mostly for the ions' polarisation beyond it. The motion and its forces are only those within the cell. They relax too little within the cell for the phonons' energy to be told from noise, but by a classical estimate the band is 0.24 eV wide at half its height at 300 K. As it came, that energy is 48 meV, for a Huang–Rhys factor of 4.2, which is only for information. The two states' parabolas cross 7.5 eV up, which is the classical barrier to capture without light. Any error in HSE06's gap passes into these energies.", "At a charge of −3 at least one starting structure didn't settle, or rearranged the whole cell, and is left out. Where Ag has a partly filled d or f shell, its levels are less sure, since r²SCAN misplaces such a shell. That near the conduction-band bottom, and at so high a charge, (−2/−3) may not lie in the gap at all, given the error of the correction for the cell's size.", "These further numbers aren't settled. A state at a charge of 0 isn't counted, since a carrier might trap itself more deeply. Another state at a charge of −3 isn't counted, since the whole cell rearranged. If they are counted, then by r²SCAN's own states, at +3, +2, +1, 0, −1, −2 and −3, (+1/0) lies 0.60 eV below the conduction-band bottom, and (0/−3) lies 0.54 eV below the conduction-band bottom. At a charge of 0 the search for a trapped electron found one that is bound by 0.76 eV, but only 18% of it lies on its leading atom. The distortion that traps the electron costs 0.41 eV, so that its light would peak at 1.90 eV."], "on_the_method": {"known_error": "This sort of defect wasn't checked systematically, but donors' levels deeper than 0.1 eV were 0.4 eV from measured ones on average, and anion vacancies' 0.6 eV; formation energies were 0.5 eV off for Schottky and Frenkel pairs, nearly all in halides, and a like calculation of neutral oxygen vacancies was 0.8 eV off."}}, "run_times": {"this_property": ["Our DFT code, r²SCAN single point (10 atoms, 75 k-points): 5 s on 4 vCPUs (Intel Xeon Platinum 8488C).", "Our DFT code, HSE06 single point (10 atoms, 75 k-points): 20 s on 16 vCPUs (AMD EPYC).", "Our DFT code, r²SCAN single point with band energies (10 atoms, 5×5×5 k-mesh, bands at 4 k-points): 8 s on 4 vCPUs (AMD EPYC).", "Our DFT code, r²SCAN DFPT Γ-point phonons, permittivity and Born charges with their ground state (10 atoms, 75 k-points, further k-points of its own for the field's response): 18 s on 16 vCPUs (AMD EPYC).", "pydefect, finite-size charge corrections, 30 runs: 2 to 3 s each on 4 vCPUs (AMD EPYC), summing to 81 s.", "Its runs, timed or not, include those on the perfect crystal, and any on an element, but not those behind its hull of competing phases."]}}